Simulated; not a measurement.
{"formula": "Mg30ZnVO32", "space_group": "P4/mmm", "property": "refractive index and optical absorption", "method": {"name": "r²SCAN+U by independent particles, moved to HSE06's gap, without excitons, local fields, phonons or spin–orbit coupling", "program": "dft", "known_error": "We have no test on magnets, and in our tests on 54 other crystals with direct gaps over 1.2 eV, it missed the refractive index measured below the gap by 3% on average."}, "notes": ["In a magnet one shift for all transitions is crude, and those within an ion's own shell, which colour many such crystals, are missing.", "The onsets share the error of HSE06's gap. In our tests on seven magnetic oxides of Ti or V, HSE06's gap was 0.9 to 2.2 eV wider than the measured one.", "The remaining notes are on the crystal's structure and ground state.", "In our tests on oxides, the gap in r²SCAN with a U missed measured ones by 0.5 eV on average, and was about as often too wide as too narrow.", "r²SCAN+U can choose the wrong magnetic order, or give one to a crystal that really has none."], "caution": "The crystal's structure or ground state is in some doubt; see the notes after the results.", "structure": {"cell": {"a": 8.423, "c": 8.424}, "sites": [["Mg", "1a", 0, 0, 0], ["Mg", "1b", 0, 0, 0.5], ["Mg", "2e", 0, 0.5, 0.5], ["Mg", "2f", 0, 0.5, 0], ["Mg", "4j", 0.2501, 0.2501, 0], ["Mg", "4k", 0.2496, 0.2496, 0.5], ["Mg", "8s", 0.25, 0, 0.2499], ["Mg", "8t", 0.2495, 0.5, 0.2494], ["Zn", "1c", 0.5, 0.5, 0], ["V", "1d", 0.5, 0.5, 0.5], ["O", "2g", 0, 0, 0.2499], ["O", "2h", 0.5, 0.5, 0.2474], ["O", "4i", 0, 0.5, 0.2498], ["O", "4l", 0.2497, 0, 0], ["O", "4m", 0.2495, 0, 0.5], ["O", "4n", 0.2465, 0.5, 0], ["O", "4o", 0.2455, 0.5, 0.5], ["O", "8r", 0.2504, 0.2504, 0.25]], "relaxed_in": "r²SCAN+U (U = 1 eV on V)", "starting_structure": "a calculated one from the Materials Project"}, "values": {"refractive_index_at_long_wavelengths": 1.72, "electronic_permittivity": 2.95, "refractive_index_at_589_nm": 1.74, "refractive_index_at_589_nm_by_polarisation": {"across c": 1.73, "along c": 1.74}, "birefringence_at_long_wavelengths": 0.002, "birefringence_at_589_nm": 0.003, "abbe_number": 61, "onset_of_direct_absorption_at_1_per_μm_eV": 6.21, "onset_above_band_gap_eV": 3.07, "onset_of_direct_absorption_at_10_per_μm_eV": 6.69, "direct_absorption_at_589_nm_per_μm": 0, "efficiency_of_an_ideal_solar_cell_0.5_μm_thick_by_direct_absorption_percent": 0.0}, "ground_state": {"method": "r²SCAN+U", "program": "dft", "energy_above_hull_meV_per_atom": 13, "magnetic_order": "ferromagnetic", "kind_of_order_is_decided_in_this_method": false}, "notes_on_the_results": {"notes": ["Every transition is moved up by 0.72 eV, which makes the least direct gap 3.15 eV, as in HSE06. That is also its band gap, to within 0.02 eV. The calculated cell is nearly 32 copies of a smaller one, whose bands it folds together, so the least direct gap here may be an indirect gap of that smaller cell.", "The transition across r²SCAN+U's least direct gap, at Γ in this cell's folded zone, is forbidden or nearly so: its Kane energy 2|p|²/m is under 0.01 eV. The first transition at that point whose mean Kane energy is 1 eV or more lies 3.05 eV higher.", "Direct absorption that is under 1 per μm, but can still matter in a thick piece, begins at the least direct gap of 3.15 eV.", "Sunlight (AM1.5G) offers 1.2 mA/cm² above the band gap of 3.14 eV, of which a film 500 nm thick on a mirror, with no reflection at its front, absorbs 0.0. With only the radiative loss of a perfect absorber with that gap, a film's efficiency would be 0.0%.", "The remaining notes are on the crystal's structure and ground state.", "The magnetic order is undecided, since the lowest states are too close to rank with confidence. The spins lie 8.4 Å or more apart and hardly couple, so they would be paramagnetic at all but the lowest temperatures."]}, "run_times": {"this_property": ["HSE06 single point with band energies (64 atoms, 8 k-points, bands at 3 k-points, spin-polarised): 79 s on 32 vCPUs (Intel Xeon).", "r²SCAN+U single point with independent-particle optics (64 atoms, 150 k-points, 414 bands, k·p interpolation between the k-points, spin-polarised): 3.8 min on 16 vCPUs (Intel Xeon).", "r²SCAN+U single point with independent-particle optics (64 atoms, 150 k-points, 1 k-point for the optics, 87 empty bands, spin-polarised): 3.2 min on 16 vCPUs (Intel Xeon).", "Together these used 2.6 vCPU-hours."]}}